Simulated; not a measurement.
{"formula": "Tl2TeS3", "space_group": "Pnma", "property": "effective masses", "method": {"name": "r²SCAN+rVV10 without spin–orbit coupling or phonons, as the bare bands' conductivity masses, averaged over each edge's carriers at 300 K", "program": "The DFT code and BoltzTraP2 26.3.1", "known_error": "In our tests against HSE06 with spin–orbit coupling, r²SCAN's mean masses were 8% off for the electrons of 12 semiconductors and 13% off for the holes of nine, which were mostly too light."}, "notes": ["A carrier's mass is the harmonic mean over directions.", "The distance to the next band is the least at one k-point, among the states within 0.1 eV of the edge.", "Spin–orbit coupling on its heavy atoms can change the masses markedly.", "Coordinates of k are in the reciprocal axes of the conventional cell.", "The remaining notes are on the crystal's structure and ground state.", "The gap in r²SCAN+rVV10 is typically 20 to 30% too narrow, by our tests.", "With spin–orbit coupling a gap in r²SCAN+rVV10 is usually too narrow, so it needn't be nearer the real one than the gap without."], "values": {"electron_mass_mₑ": 0.55, "electron_masses_by_direction_mₑ": {"along c": 0.25, "along b": 0.93, "along a": 3.0}, "electron_density_of_states_mass_mₑ": 1.5, "effective_density_of_conduction_states_at_300_K_per_cm3": 4.8e+19, "conduction_bottom_at": "near k = (0, 0, 0.38)", "distance_to_the_next_conduction_band_eV": 0.06, "hole_mass_mₑ": 0.73, "hole_masses_by_direction_mₑ": {"along a": 0.52, "along b": 0.57, "along c": 2.3}, "hole_density_of_states_mass_mₑ": 0.9, "effective_density_of_valence_states_at_300_K_per_cm3": 2.1e+19, "valence_top_at": "Γ", "distance_to_the_next_valence_band_eV": 0.31}, "structure": {"cell": {"a": 8.087, "b": 13.494, "c": 5.981}, "sites": [["Tl", "8d", 0.1772, 0.079, 0.1879], ["Te", "4c", 0.3887, 0.25, 0.7431], ["S", "4c", 0.4242, 0.25, 0.3477], ["S", "8d", 0.0567, 0.1096, 0.6685]], "relaxed_in": "r²SCAN+rVV10", "starting_structure": "a measured one from the Crystallography Open Database"}, "ground_state": {"method": "r²SCAN+rVV10", "program": "dft", "energy_above_hull_meV_per_atom": 0, "magnetic_order": "none"}, "run_times": {"this_property": ["r²SCAN+rVV10 single point with band energies, 6 runs (24 atoms, 18 k-points): from 18 s (bands at 24 k-points) to 62 s (bands at 320 k-points) on 16 vCPUs (AMD EPYC), summing to 4.7 min.", "r²SCAN+rVV10 single point with band energies (24 atoms, 18 k-points, bands at 1 k-point): 9 s on 4 vCPUs (AMD EPYC).", "BoltzTraP2, band interpolation and Boltzmann transport (24 atoms, 10 bands, 660 irreducible k-points): 21 s on 4 vCPUs (Intel Xeon).", "Together these used 77 vCPU-minutes."]}}